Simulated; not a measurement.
{"formula": "Tl3CeSe3", "space_group": "P2_1/m", "property": "electric field gradients and quadrupole couplings", "method": {"name": "r²SCAN+rVV10", "program": "dft", "known_error": "In our tests on 74 crystals, none a known magnet or with a U, 83 quadrupole couplings lay typically 10% from the measured ones, but small ones can be far off, and in four salts with nearly degenerate d orbitals Fe's Mössbauer splittings were mostly 1.6 to 3 times too large."}, "notes": ["The gradients are for atoms at rest. Vzz is the tensor's principal value of largest size. A site's number counts its element's sites in the structure's order.", "Spin–orbit coupling is left out, which can move the gradients at and beside Tl and Ce. In our tests it moved some heavy elements' by next to nothing, and Bi's in Bi₂Se₃ by over half.", "We haven't compared a gradient at Tl1, Tl2 and Tl3 with measurement, so the known error doesn't cover it.", "The gradients are those of the magnetic state, whose order, uneven filling of the orbitals or slight distortion can give a site a gradient or an asymmetry that the structure's symmetry forbids. Where it makes a site's atoms differ, the largest is given.", "The remaining notes are on the crystal's structure and ground state.", "r²SCAN leaves the 4f electron of trivalent Ce at the Fermi level, which can make an insulator a metal. A partly filled 4f shell has several states in r²SCAN, and a calculation can end in one that is up to 0.1 eV per atom above the lowest.", "The ground state's band edges weren't searched for again with spin–orbit coupling, so its gap with that may be too wide. The ground state's two gaps alone don't show whether spin–orbit coupling has inverted the bands.", "Beside the open 4f shell of trivalent Ce, Eu or Yb, the gap in r²SCAN+rVV10 usually opens at the 4f levels, and was 4 to 8 times too narrow in our tests on five oxides.", "With spin–orbit coupling a gap in r²SCAN+rVV10 is usually too narrow, unless the bands are inverted, so it needn't be nearer the real one than the gap without.", "r²SCAN+rVV10 can choose the wrong magnetic order, or give one to a crystal that really has none."], "caution": "The crystal's structure or ground state is in some doubt; see the notes after the results.", "values": {"sites": {"Tl1": {"Vzz_1e21_V_per_m2": -4.87, "asymmetry": 0.72}, "Tl2": {"Vzz_1e21_V_per_m2": -8.63, "asymmetry": 0.42}, "Tl3": {"Vzz_1e21_V_per_m2": -7.11, "asymmetry": 0.75}, "Ce": {"Vzz_1e21_V_per_m2": null}, "Se1": {"Vzz_1e21_V_per_m2": 13.3, "asymmetry": 0.08, "Vzz_axis": "along c (towards a neighbouring Tl)"}, "Se2": {"Vzz_1e21_V_per_m2": 1.92, "asymmetry": 0.18, "Vzz_axis": "at 47° to its shortest bond (to Ce)"}, "Se3": {"Vzz_1e21_V_per_m2": -15.8, "asymmetry": 0.14, "Vzz_axis": "towards a neighbouring Ce"}}}, "structure": {"cell": {"a": 8.857, "b": 4.348, "c": 12.281, "beta": 100.75}, "sites": [["Tl", "2e", 0.0925, 0.25, 0.3489], ["Tl", "2e", 0.1996, 0.25, 0.8522], ["Tl", "2e", 0.6807, 0.25, 0.8914], ["Ce", "2e", 0.6059, 0.25, 0.3817], ["Se", "2e", 0.165, 0.25, 0.6015], ["Se", "2e", 0.6281, 0.25, 0.6273], ["Se", "2e", 0.5618, 0.25, 0.1396]], "relaxed_in": "r²SCAN+rVV10", "starting_structure": "a calculated one from the Alexandria database"}, "ground_state": {"method": "r²SCAN+rVV10", "program": "dft", "energy_above_hull_meV_per_atom": 13, "magnetic_order": "antiferromagnetic", "kind_of_order_is_decided_in_this_method": false}, "notes_on_the_results": {"notes": ["In 10²¹ V/m², Vzz comes out as +2.16 (asymmetry 0.08) at Ce. That isn't given as a value, since the f shell may be partly filled, and this calculation can't be relied on for which of its orbitals are filled.", "By Löwdin's projections, Se1's p orbital along the axis of Vzz holds 1.44 electrons, and the two across it 1.57 each on average; Se2's p orbital along the axis of Vzz holds 1.53 electrons, and the two across it 1.55 each on average; Se3's p orbital along the axis of Vzz holds 1.62 electrons, and the two across it 1.46 each on average. These counts move charge from anions to cations, so they compare only between sites with like neighbours, and to about 0.03 electron. In our tests an imbalance of under 0.2 electron followed the gradient poorly.", "The remaining notes are on the crystal's structure and ground state.", "The crystal's relaxation moved far from the starting structure.", "The magnetic order is undecided, since the states that were compared may fill their orbitals differently."]}, "run_times": {"this_property": ["r²SCAN+rVV10 single point with electric field gradients (28 atoms, 56 k-points, spin-polarised): 6.0 min on 16 vCPUs (Intel Xeon).", "r²SCAN+rVV10 single point (28 atoms, 56 k-points, spin-polarised): 5.4 min on 16 vCPUs (Intel Xeon).", "Together these used 3.0 vCPU-hours."]}}